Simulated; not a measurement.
{"molecule": "RuH(CO)4", "what": "How tetracarbonylhydridoruthenium ionises, takes up an electron and breaks into ions, in the gas", "formula": "C4HO4Ru", "ligands": {"CO": "carbonyl"}, "about": "Each species is calculated as one molecule in vacuum, in its lowest form found. Molecules are chosen to fill series, and some have never been made.", "series": ["The ions of MH(CO)4, in the gas", "The ions of Ru(CO)4X, in the gas", "The ions of RuHₙ(CO)4, in the gas", "The ions of RuH(CO)ₙ, in the gas", "Ions by the loss of H from MH(CO)4, in the gas", "Ions by the loss of X from Ru(CO)4X, in the gas", "Ions by the loss of H from RuH(CO)ₙ, in the gas", "Ions by the loss of CO from MH(CO)4, in the gas", "Ions by the loss of CO from Ru(CO)4X, in the gas", "Ions by the loss of CO from RuHₙ(CO)4, in the gas", "Ions by the loss of CO from RuH(CO)ₙ, in the gas"], "method": {"program": "PySCF 2.15.1, with density fitting. Our own code converges most of its orbitals, by direct minimisation, moves the atoms, and does some of its sums in a faster order.", "structures": "Relaxed in ωB97X-D3(BJ) and def2-TZVP (def2-SVP on C and H past 12 atoms), with core potentials beyond Kr, and with diffuse s and p functions for an anion. Differences of its forces gave the harmonic vibrations. Hirshfeld's charges and spins rest on spherical, spin-restricted Hartree–Fock atoms in their ground configurations, with fractional fillings.", "search": "A neutral's shapes, conformers and spins were searched with the learned potential OrbMol-v2, and then with DFT. Each ion was relaxed in its likely spins, first in def2-SVP, from the neutral's structure, from forms that the potential proposed and, with up to 8 atoms, from stretched and bent ones. It's the lowest form that any start reached, even if its bonds changed. Other isomers weren't searched for, and may lie lower.", "energies": "Differences of single points on those structures, with all electrons and scalar relativity (X2C), in x2c-TZVPPall with diffuse s, p and d functions (on H, x2c-TZVPall with a diffuse s). Each electronic state is the lowest found in ωB97X-D3(BJ), and the other methods start from it. Open shells are unrestricted, and so is a singlet where that was found to lower it. The main method is ωB97M-V, whose VV10 term is added after convergence, and B2GP-PLYP is a double hybrid. Each species has the spin that is lowest in ωB97M-V, unless all three other functionals put another lower. PBE0, and r²SCAN more so, tend to spread a hole or an extra electron too widely, which makes such ions too stable. An anion counts only if it holds its electron, in ωB97M-V and at its own structure, since the energy of one that doesn't depends on the basis.", "shared_terms": "Every method's value includes the same spin–orbit shift, from two-component X2C with Boettger's screening, in a split-valence basis, with 30% exact and 70% non-collinear Slater exchange, whose spin part is scaled where a transition metal's spin would otherwise change. In tests that scaling itself lowered a state by up to 0.14 eV (2% of an ionisation energy), and which states had it isn't recorded. The shift can also miss much of a degenerate level's lowering, which matters most in small radicals of heavy metals. Adiabatic values and thresholds are for 0 K, with the same unscaled zero-point energies. Vertical ones have none. An affinity is positive where the anion lies below the neutral.", "neutrals_whose_search_was_refined_in_PBE0-D3(BJ)_in_dft": ["RuH(CO)4", "Ru(CO)4", "CO"]}, "checks_against_measurements": ["On 24 measured vertical ionisation energies of transition metals' compounds (d⁰ and d¹⁰ halides and oxides, metallocenes and two carbonyls), ωB97M-V is off by a mean of 0.22 eV (2.3%), which passes the limit of 5% that was set beforehand, as do its trends. It had no case like this one, so this counts as unchecked.", "On 23 measured adiabatic ionisation energies of transition metals' compounds (small oxides, carbonyls, Cp compounds and three monofluorides), ωB97M-V is off by a mean of 0.22 eV (2.9%), which passes the limit of 5% that was set beforehand, as do its trends. It had no case like this one, so this counts as unchecked.", "On 36 measured adiabatic electron affinities of transition metals' compounds (mostly oxides and carbonyls, with only two halides), ωB97M-V is off by a mean of 0.20 eV (9.8%), which passes the limit of 12% that was set beforehand, as do its trends. It had no case like this one, so this counts as unchecked.", "On 14 measured vertical detachment energies (two thirds of them of metal halides' closed-shell anions), ωB97M-V is off by a mean of 0.13 eV (2.7%), but that is too few to judge. It gave no value for 1 more. Its mean signed error is -2.0%, and its largest is 0.22 eV. Its differences between related molecules are 17% off, and 5 of the 5 that are clearly not zero have the right sign. The other methods' mean errors are PBE0-D3(BJ) 11.1% on 14, r²SCAN-D4 15.0% on 14, B2GP-PLYP-D3(BJ) 5.4% on 14, CCSD(T) 1.2% on 14.", "On 16 measured thresholds of dissociative ionisation (of halomethanes, three hydrides and three carbonyls), ωB97M-V is off by a mean of 0.25 eV (2.1%), which passes the limit of 3% that was set beforehand, as do its trends. It had no case like this one, so this counts as unchecked.", "Vertical affinities and the other thresholds have no check of their own."], "check_of_the_search": "120 of these molecules, of up to 25 atoms, were drawn at random and calculated again from other starts, with twice the search. Of 63 main-group ones, 59 kept their ionisation energies and adiabatic affinity within 0.05 eV (about 0.5% of an ionisation energy), and in 1 a value changed by over 0.2 eV or only one search found the ion. Of 57 with a transition metal, 54 kept their ionisation energies and adiabatic affinity within 0.05 eV (about 0.5% of an ionisation energy), and in none a value changed by over 0.2 eV or only one search found the ion.", "check_in_a_second_code": "Psi4 1.11 repeated ωB97M-V's single points for 56 small molecules drawn at random, from its own first guess and with no search for the electronic state. Of 99 adiabatic ionisation energies and affinities, 88 agree within 0.02 eV (about 0.2% of an ionisation energy, or 1% of an affinity), and 9 differ by over 0.1 eV. In 8 of those Psi4's total energies are the higher, as they would be if it stopped in a higher state. The median difference is 0.3 meV. ", "doubts": ["Some of these results are doubtful; see the notes after them."], "ionisation": {"vertical_ionisation_energy": {"eV": {"ωB97M-V": 7.67, "PBE0-D3(BJ)": 7.87, "r²SCAN-D4": 7.97, "B2GP-PLYP-D3(BJ)": 7.9}, "agreement": "They agree on its sign, and span 0.30 eV (4% of ωB97M-V's).", "of_which_eV": {"spin–orbit": 0.0}}, "adiabatic_ionisation_energy": {"eV": {"ωB97M-V": 6.77, "PBE0-D3(BJ)": 7.02, "r²SCAN-D4": 7.2, "B2GP-PLYP-D3(BJ)": 7.02}, "agreement": "They agree on its sign, and span 0.43 eV (6% of ωB97M-V's).", "of_which_eV": {"zero-point": 0.06, "spin–orbit": 0.0}}, "the_ion's_relaxation_from_the_neutral's_structure_in_ωB97M-V_eV": -0.97, "the_orbital_that_is_emptied_in_ωB97M-V": {"percent_on": {"Ru 4d": 38, "C 2p": 26, "O 2p": 12, "C 2s": 12, "beyond the free atoms' filled and partly filled shells": 7}, "rms_radius_Å": 1.8, "without_that_electron_it_is_a": "singlet"}}, "attachment": {"vertical_electron_affinity": {"eV": {"ωB97M-V": 1.84, "PBE0-D3(BJ)": 1.94, "r²SCAN-D4": 2.04, "B2GP-PLYP-D3(BJ)": 2.23}, "agreement": "They agree on its sign, and span 0.39 eV (21% of ωB97M-V's).", "of_which_eV": {"spin–orbit": 0.0}}, "adiabatic_electron_affinity": {"eV": {"ωB97M-V": 2.41, "PBE0-D3(BJ)": 2.57, "r²SCAN-D4": 2.71, "B2GP-PLYP-D3(BJ)": 2.86}, "agreement": "They agree on its sign, and span 0.45 eV (19% of ωB97M-V's).", "of_which_eV": {"zero-point": 0.02, "spin–orbit": 0.0}}, "anion's_vertical_detachment_energy": {"eV": {"ωB97M-V": 3.33, "PBE0-D3(BJ)": 3.45, "r²SCAN-D4": 3.52, "B2GP-PLYP-D3(BJ)": 3.73}, "agreement": "They agree on its sign, and span 0.40 eV (12% of ωB97M-V's).", "of_which_eV": {"spin–orbit": -0.03}}, "the_ion's_relaxation_from_the_neutral's_structure_in_ωB97M-V_eV": -0.55, "the_extra_electron's_orbital_in_the_relaxed_anion_in_ωB97M-V": {"percent_on": {"Ru 4d": 45, "C 2p": 24, "O 2p": 17, "C 2s": 10, "beyond the free atoms' filled and partly filled shells": 5}, "rms_radius_Å": 1.8, "without_that_electron_it_is_a": "doublet"}}, "breaking": {"a_threshold_is": "The least energy that an electron has to bring, for two parts at rest in their lowest forms. An ion can appear later than that, since no barrier or rate of breaking is calculated, and attachment happens only at the molecule's resonances, which aren't calculated either. A negative threshold means that the step gives out energy. To break a bond into neutrals or an ion pair, an electron usually has to excite the molecule first, which can take several eV more than the energy given. Only the breaks that are listed were calculated, and another, such as one within a ligand or the loss of H2 or HX, may need less.", "breaks": [{"parts": [{"species": "Ru(CO)4", "name": "tetracarbonylruthenium", "spins": {"Ru(CO)4": "singlet", "Ru(CO)4⁺": "doublet", "Ru(CO)4⁻": "doublet"}, "in_ωB97M-V_eV": {"adiabatic ionisation energy": 7.14, "adiabatic electron affinity": 1.7}}, {"species": "H", "name": "hydrogen atom", "spins": {"H": "doublet", "H⁺": "singlet", "H⁻": "singlet"}, "in_ωB97M-V_eV": {"adiabatic ionisation energy": 13.45, "adiabatic electron affinity": 0.76}}], "thresholds": [{"bond dissociation energy at 0 K": "RuH(CO)4 → Ru(CO)4 + H", "eV": {"ωB97M-V": 2.43, "PBE0-D3(BJ)": 2.29, "r²SCAN-D4": 2.36, "B2GP-PLYP-D3(BJ)": 2.12}, "agreement": "They agree on its sign, and span 0.31 eV (13% of ωB97M-V's).", "of_which_eV": {"zero-point": -0.21, "spin–orbit": 0.0}}, {"dissociative ionisation": "e⁻ + RuH(CO)4 → Ru(CO)4⁺ + H + 2 e⁻", "eV": {"ωB97M-V": 9.57, "PBE0-D3(BJ)": 9.76, "r²SCAN-D4": 10.07, "B2GP-PLYP-D3(BJ)": 9.91}, "agreement": "They agree on its sign, and span 0.50 eV (5% of ωB97M-V's).", "of_which_eV": {"zero-point": -0.2, "spin–orbit": 0.0}, "dissociation_energy_of_RuH(CO)4⁺_into_these_in_ωB97M-V_eV": 2.8}, {"dissociative ionisation": "e⁻ + RuH(CO)4 → Ru(CO)4 + H⁺ + 2 e⁻", "eV": {"ωB97M-V": 15.88, "PBE0-D3(BJ)": 15.93, "r²SCAN-D4": 15.96, "B2GP-PLYP-D3(BJ)": 15.7}, "agreement": "They agree on its sign, and span 0.26 eV (2% of ωB97M-V's).", "of_which_eV": {"zero-point": -0.21, "spin–orbit": 0.0}, "dissociation_energy_of_RuH(CO)4⁺_into_these_in_ωB97M-V_eV": 9.11}, {"dissociative attachment": "e⁻ + RuH(CO)4 → Ru(CO)4⁻ + H", "eV": {"ωB97M-V": 0.73, "PBE0-D3(BJ)": 0.36, "r²SCAN-D4": 0.24, "B2GP-PLYP-D3(BJ)": 0.16}, "agreement": "They agree on its sign, and span 0.57 eV (78% of ωB97M-V's).", "of_which_eV": {"zero-point": -0.25, "spin–orbit": 0.0}, "dissociation_energy_of_RuH(CO)4⁻_into_these_in_ωB97M-V_eV": 3.13}, {"dissociative attachment": "e⁻ + RuH(CO)4 → Ru(CO)4 + H⁻", "eV": {"ωB97M-V": 1.66, "PBE0-D3(BJ)": 1.71, "r²SCAN-D4": 1.68, "B2GP-PLYP-D3(BJ)": 1.61}, "agreement": "They agree on its sign, and span 0.10 eV (6% of ωB97M-V's).", "of_which_eV": {"zero-point": -0.21, "spin–orbit": 0.0}, "dissociation_energy_of_RuH(CO)4⁻_into_these_in_ωB97M-V_eV": 4.07}, {"ion pair": "e⁻ + RuH(CO)4 → Ru(CO)4⁺ + H⁻ + e⁻", "eV": {"ωB97M-V": 8.8, "PBE0-D3(BJ)": 9.18, "r²SCAN-D4": 9.39, "B2GP-PLYP-D3(BJ)": 9.4}, "agreement": "They agree on its sign, and span 0.60 eV (7% of ωB97M-V's).", "of_which_eV": {"zero-point": -0.2, "spin–orbit": 0.0}}]}, {"parts": [{"species": "RuH(CO)3", "name": "tricarbonylhydridoruthenium", "spins": {"RuH(CO)3": "doublet", "RuH(CO)3⁺": "singlet", "RuH(CO)3⁻": "singlet"}, "in_ωB97M-V_eV": {"adiabatic ionisation energy": 7.2, "adiabatic electron affinity": 1.95}}, {"species": "CO", "name": "carbon monoxide", "spins": {"CO": "singlet", "CO⁺": "doublet"}, "in_ωB97M-V_eV": {"adiabatic ionisation energy": 14.21}, "notes": ["No form of CO⁻ was found that holds its electron and lies less than 1 eV above CO, in ωB97X-D3(BJ) and without zero-point energy."]}], "thresholds": [{"bond dissociation energy at 0 K": "RuH(CO)4 → RuH(CO)3 + CO", "eV": {"ωB97M-V": 1.26, "PBE0-D3(BJ)": 1.53, "r²SCAN-D4": 1.66, "B2GP-PLYP-D3(BJ)": 1.62}, "agreement": "They agree on its sign, and span 0.40 eV (32% of ωB97M-V's).", "of_which_eV": {"zero-point": -0.1, "spin–orbit": -0.01}}, {"dissociative ionisation": "e⁻ + RuH(CO)4 → RuH(CO)3⁺ + CO + 2 e⁻", "eV": {"ωB97M-V": 8.46, "PBE0-D3(BJ)": 8.88, "r²SCAN-D4": 9.09, "B2GP-PLYP-D3(BJ)": 8.91}, "agreement": "They agree on its sign, and span 0.63 eV (7% of ωB97M-V's).", "of_which_eV": {"zero-point": -0.04, "spin–orbit": 0.0}, "dissociation_energy_of_RuH(CO)4⁺_into_these_in_ωB97M-V_eV": 1.69}, {"dissociative ionisation": "e⁻ + RuH(CO)4 → RuH(CO)3 + CO⁺ + 2 e⁻", "eV": {"ωB97M-V": 15.47, "PBE0-D3(BJ)": 15.51, "r²SCAN-D4": 15.5, "B2GP-PLYP-D3(BJ)": 15.64}, "agreement": "They agree on its sign, and span 0.17 eV (1% of ωB97M-V's).", "of_which_eV": {"zero-point": -0.1, "spin–orbit": -0.01}, "dissociation_energy_of_RuH(CO)4⁺_into_these_in_ωB97M-V_eV": 8.71}, {"dissociative attachment": "e⁻ + RuH(CO)4 → RuH(CO)3⁻ + CO", "eV": {"ωB97M-V": -0.69, "PBE0-D3(BJ)": -0.67, "r²SCAN-D4": -0.75, "B2GP-PLYP-D3(BJ)": -1.05}, "agreement": "They agree on its sign, and span 0.38 eV (55% of ωB97M-V's).", "of_which_eV": {"zero-point": -0.13, "spin–orbit": 0.0}, "dissociation_energy_of_RuH(CO)4⁻_into_these_in_ωB97M-V_eV": 1.72}, {"ion pair": "e⁻ + RuH(CO)4 → RuH(CO)3⁻ + CO⁺ + e⁻", "eV": {"ωB97M-V": 13.53, "PBE0-D3(BJ)": 13.31, "r²SCAN-D4": 13.09, "B2GP-PLYP-D3(BJ)": 12.98}, "agreement": "They agree on its sign, and span 0.55 eV (4% of ωB97M-V's).", "of_which_eV": {"zero-point": -0.12, "spin–orbit": 0.0}}]}], "notes": ["In ωB97M-V the lowest dissociative ionisation here is e⁻ + RuH(CO)4 → RuH(CO)3⁺ + CO + 2 e⁻, at 8.46 eV. It's the lowest in the other methods too.", "In ωB97M-V the lowest dissociative attachment here is e⁻ + RuH(CO)4 → RuH(CO)3⁻ + CO, at -0.69 eV. It's the lowest in the other methods too."]}, "structures": [{"species": "RuH(CO)4", "spin": "doublet", "⟨S²⟩_in_ωB97M-V": 0.75, "in_ωB97X-D3(BJ)": {"parts": [{"part": "Ru", "count": 1, "Hirshfeld_charge_e": 0.21, "Hirshfeld_spin": 0.59}, {"part": "H", "count": 1, "distances_Å": {"Ru–H": 1.632}, "Hirshfeld_charge_e": -0.09, "Hirshfeld_spin": 0.01}, {"part": "CO", "count": 2, "distances_Å": {"Ru–C": 1.95}, "Hirshfeld_charge_e": -0.03, "Hirshfeld_spin": 0.14}, {"part": "CO", "count": 1, "distances_Å": {"Ru–C": 1.979}, "Hirshfeld_charge_e": -0.03, "Hirshfeld_spin": 0.08}, {"part": "CO", "count": 1, "distances_Å": {"Ru–C": 1.905}, "Hirshfeld_charge_e": -0.04, "Hirshfeld_spin": 0.06}], "angles_degrees": {"C–Ru–C": [97, 98, 158], "C–Ru–H": [82, 89, 173]}, "zero_point_energy_eV": 1.107, "atoms_Å": "Ru 0.000 0.000 0.000; H 0.472 0.319 -1.529; C -1.535 -0.770 -0.923; O -2.380 -1.240 -1.517; C -0.701 -0.196 1.840; O -1.098 -0.320 2.896; C 1.103 -1.553 -0.036; O 1.765 -2.476 -0.075; C 1.403 1.289 0.412; O 2.260 2.012 0.592"}}, {"species": "RuH(CO)4⁺", "spin": "singlet", "spins_relaxed": ["singlet", "triplet"], "starts_relaxed": {"by the learned potential": 28, "by DFT": 3}, "in_ωB97X-D3(BJ)": {"parts": [{"part": "Ru", "count": 1, "Hirshfeld_charge_e": 0.39}, {"part": "H", "count": 1, "distances_Å": {"Ru–H": 1.532}, "Hirshfeld_charge_e": 0.0}, {"part": "CO", "count": 4, "distances_Å": {"Ru–C": 1.987}, "Hirshfeld_charge_e": 0.15}], "angles_degrees": {"C–Ru–C": [90, 173], "C–Ru–H": [86]}, "zero_point_energy_eV": 1.166, "atoms_Å": "Ru 0.000 0.000 0.000; H -0.113 0.925 -1.217; C -1.521 -1.008 -0.787; O -2.378 -1.534 -1.282; C -1.285 1.228 0.888; O -2.011 1.957 1.334; C 1.265 -1.074 -1.095; O 1.968 -1.638 -1.761; C 1.504 1.161 0.584; O 2.344 1.851 0.859"}}, {"species": "RuH(CO)4⁻", "spin": "singlet", "spins_relaxed": ["singlet", "triplet"], "starts_relaxed": {"by the learned potential": 23, "by DFT": 4}, "in_ωB97X-D3(BJ)": {"parts": [{"part": "Ru", "count": 1, "Hirshfeld_charge_e": 0.07}, {"part": "H", "count": 1, "distances_Å": {"Ru–H": 1.654}, "Hirshfeld_charge_e": -0.12}, {"part": "CO", "count": 3, "distances_Å": {"Ru–C": 1.907}, "Hirshfeld_charge_e": -0.25}, {"part": "CO", "count": 1, "distances_Å": {"Ru–C": 1.918}, "Hirshfeld_charge_e": -0.2}], "angles_degrees": {"C–Ru–C": [97, 118, 119], "C–Ru–H": [83, 180]}, "zero_point_energy_eV": 1.084, "atoms_Å": "Ru 0.000 0.000 0.000; H 0.557 0.221 -1.542; C -1.698 0.026 -0.867; O -2.708 0.049 -1.427; C -0.646 -0.255 1.788; O -1.033 -0.408 2.862; C 1.050 -1.589 -0.104; O 1.695 -2.542 -0.206; C 0.886 1.661 0.303; O 1.432 2.669 0.448"}}], "notes_on_the_results": {"doubts": ["ωB97M-V lies 0.42 eV outside the other functionals' range for e⁻ + RuH(CO)4 → RuH(CO)3⁺ + CO + 2 e⁻ (and over 0.3 eV for 2 more thresholds), so the main value is unsure. In smaller compounds of transition metals where it did so, CCSD(T) usually lay towards the others."]}, "run_times": ["ωB97X-D3(BJ) relaxations of a neutral species, with its vibrations, and its single points in four functionals and with spin–orbit coupling, and its ions at that structure, its Hartree–Fock orbitals and its dipole in small fields, in PySCF, 3 runs (8 to 10 atoms): 1,235 to 1,689 s each on 8 vCPUs (AMD EPYC).", "search over the ions' shapes, conformers and spins, with the learned potential OrbMol-v2, 3 runs (8 to 10 atoms): 23 to 51 s each on 4 vCPUs (AMD EPYC, Intel Xeon).", "ωB97X-D3(BJ) relaxations of a cation, with its vibrations, and its single points in four functionals and with spin–orbit coupling, in PySCF, 3 runs (8 to 10 atoms): 1,172 to 1,551 s each on 8 vCPUs (AMD EPYC).", "ωB97X-D3(BJ) relaxations of an anion, with its vibrations, and its single points in four functionals and with spin–orbit coupling, in PySCF, 3 runs (8 to 10 atoms): 1,087 to 1,488 s each on 8 vCPUs (AMD EPYC).", "ωB97X-D3(BJ) relaxations of a neutral species, with its vibrations, and its single points in four functionals and with spin–orbit coupling, and its ions at that structure, its Hartree–Fock orbitals and its dipole in small fields, in PySCF, 2 runs (1 to 2 atoms): 6 to 21 s each on 4 vCPUs (AMD EPYC).", "ωB97X-D3(BJ) relaxations of a cation, with its vibrations, and its single points in four functionals and with spin–orbit coupling, in PySCF, 2 runs (1 to 2 atoms): 4 to 26 s each on 4 vCPUs (AMD EPYC).", "ωB97X-D3(BJ) relaxations of an anion, with its vibrations, and its single points in four functionals and with spin–orbit coupling, in PySCF (1 atoms): 4 s on 4 vCPUs (AMD EPYC).", "search over shapes, conformers and spins, with the learned potential OrbMol-v2 (8 atoms): 22 s on 4 vCPUs (Intel Xeon).", "ωB97X-D3(BJ) relaxations of an anion, in PySCF (2 atoms): 14 s on 4 vCPUs (AMD EPYC)."]}